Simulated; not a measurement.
{"formula": "NbVW6", "space_group": "P4/mmm", "property": "electric field gradients and quadrupole couplings", "method": {"name": "r²SCAN", "program": "dft", "known_error": "In our tests on 74 crystals, 83 quadrupole couplings of various elements lay typically 10% from the measured ones, and within 25% four times in five, though small ones can be far off."}, "notes": ["The gradients are for atoms at rest. Vzz is the tensor's principal value of largest size. A coupling is the size of eQVzz/h, for the isotope's tabulated quadrupole moment Q (Stone, IAEA, INDC(NDS)-0833, 2021). A site's number counts its element's sites in the structure's order.", "Spin–orbit coupling is left out, which can move the gradients at and beside W. In our tests it moved some heavy elements' by next to nothing, and Bi's in Bi₂Se₃ by over half.", "We haven't compared a gradient at W1, W2 and W3 with measurement, so the known error doesn't cover it."], "caution": "Some of these results are doubtful; see the notes after them.", "values": {"sites": {"Nb": {"Vzz_1e21_V_per_m2": 0.82, "asymmetry": 0.0, "Vzz_axis": "along c", "isotope": "93Nb", "quadrupole_coupling_size_MHz": 6.31, "highest_NQR_line_MHz": 1.05}, "V": {"Vzz_1e21_V_per_m2": -0.39, "asymmetry": 0.0, "isotope": "51V", "quadrupole_coupling_size_MHz": 0.489, "highest_NQR_line_MHz": 0.105}, "W1": {"Vzz_1e21_V_per_m2": -3.62, "asymmetry": 0.0}, "W2": {"Vzz_1e21_V_per_m2": 3.86, "asymmetry": 0.0}, "W3": {"Vzz_1e21_V_per_m2": -1.42, "asymmetry": 0.55}}}, "structure": {"cell": {"a": 4.467, "c": 6.327}, "sites": [["Nb", "1a", 0, 0, 0], ["V", "1d", 0.5, 0.5, 0.5], ["W", "1b", 0, 0, 0.5], ["W", "1c", 0.5, 0.5, 0], ["W", "4i", 0, 0.5, 0.2545]], "relaxed_in": "r²SCAN", "starting_structure": "a calculated one from the Open Quantum Materials Database"}, "ground_state": {"method": "r²SCAN", "program": "dft", "energy_above_hull_meV_per_atom": 12, "magnetic_order": "none"}, "notes_on_the_results": {"notes": ["At Nb, a coarser mesh of k-points changes the gradient by 15%.", "By Löwdin's projections, Nb's d orbitals hold 4.42 electrons, and dxy + dx²−y² − (dxz + dyz)/2 − dz² is +0.01, with z along the axis of Vzz. These counts move charge from anions to cations, so they compare only between sites with like neighbours, and to about 0.03 electron. A positive imbalance makes Vzz more positive, but uneven p orbitals, which aren't counted, often outweigh it.", "At V, W1, W2 and W3, a coarser mesh of k-points may change the gradient by up to a quarter, or by 0.04 × 10²¹ V/m² where it is small."]}, "run_times": {"this_property": ["r²SCAN single point with electric field gradients (8 atoms, 2,916 k-points): 14 s on 16 vCPUs (AMD EPYC).", "r²SCAN single point with electric field gradients (8 atoms, 1,372 k-points): 32 s on 4 vCPUs (AMD EPYC).", "r²SCAN single point (8 atoms, 720 k-points): 23 s on 4 vCPUs (AMD EPYC).", "Together these used 7.4 vCPU-minutes."]}}